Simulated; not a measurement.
{"material": "amorphous SiO₂/largely crystalline HfO₂ with an oxide layer of 75% Ca and 25% In", "family": "dipole layers between amorphous silica and largely crystalline hafnia", "design": {"dopant": "In", "codopant": "Ca", "share": 75}, "added_cations_1e14_per_cm2": {"Ca": 5.44, "In": 1.81}, "method": "Learned potentials made this structure. NEP89 quenched the two films, and PET-MAD relaxed them, and then, with every mass set to 25 u, melted the middle of the stack at 5000 K, held it at 3200 K for 4.5 ps, cooled it to 1400 K in 9 ps and then to 100 K, and relaxed it. r²SCAN at 500 eV (PAW, Γ point, dipole correction) then relaxed it for up to 12 steps, towards 0.12 eV/Å. Atoms tagged 0 stayed where the potentials put them, and those tagged 2 moved as one body. The undoped stacks' and crystalline oxides' values were calculated beforehand in the DFT code, with the same PAW files. A threshold shift is the vacuum step of a blank, which is the same stack with a layer of HfO₂, less this stack's.", "check_against_measurements": "This method missed its check: for six elements, differences between mean shifts were 0.32 V off, where 0.25 was allowed and predicting no change gives 0.44. That supports a large change's direction, and not its size. The other quantities are unchecked. No measured shift was compared for Ca. No measured shift was compared for In.", "limits": "There is no silicon channel, gate metal or fixed charge, and the layer was put at the interface by hand. The potentials have no explicit long-range electrostatics. PET-MAD's energies favour large dipoles more than r²SCAN's do, so it probably exaggerates differences between layers. The slab's free faces can set its gap. The melt's height is fixed by an assumed volume for each oxide, which the added thickness mostly repeats.", "note": "This is one small glass. Its step scatters from glass to glass by 0.6 to 1.2 V, depending on the layer, so only the mean of many is a prediction. A state's shares are as the DFT code divides it among the atoms, and another division would give other shares.", "zero_of_the_shifts": "The blank only adds HfO₂ to HfO₂, which should shift nothing, yet its vacuum step lies 0.26 ± 0.05 V from that of the stack with no layer, for an unknown cause. So the zero of these shifts is unsure by about that much, and those from the blank were mostly more negative than the measured ones.", "threshold_shift_of_all_cells_V": {"mean": -0.703, "standard_error": 0.071, "cells": 127, "mean_from_the_stack_with_no_layer": -0.442}, "r2SCAN": {"vacuum_step_hafnia_less_silica_eV": -0.197, "slab_gap_eV": 3.976, "highest_filled_state_shares": {"O": 0.94, "Si": 0.0, "Hf": 0.04, "Ca": 0.02, "In": 0.01}, "lowest_empty_state_shares": {"O": 0.59, "Si": 0.36, "Hf": 0.01, "Ca": 0.03, "In": 0.01}, "threshold_shift_V": -1.069, "largest_force_left_eV_per_angstrom": 0.106, "dopants": {"Ca": {"effective_coordination_number": 4.6, "oxygen_bond_angstrom": 2.335, "share_of_its_oxygens_on_Si": 0.58, "share_of_its_oxygens_on_Hf": 0.46}, "In": {"effective_coordination_number": 5.39, "oxygen_bond_angstrom": 2.144, "share_of_its_oxygens_on_Si": 0.36, "share_of_its_oxygens_on_Hf": 0.73}}, "Si_O_Si_bridges": 44, "oxygens_on_one_Si": 9, "O_O_bonds": 0}, "structure_from_the_learned_potentials": {"cell_angstrom": [10.5, 10.5, 29.0], "elements": "O O Si O O O O O O Si Si O Si Si Si O O O Si O O O Si O O O Si Si O O Si O O O Si O Si O O Si O O O O O Si O Si O Si Si O O Si Si Si O O O O O Si O O O O Si Si O O O O Hf O O Hf Hf O O Hf O O O Hf O O O O O O O O O Hf O O O Hf Hf O O Hf O Hf O O Hf O Hf O Hf O O O Hf O Hf Hf O O O O O Hf Hf O Hf Hf Hf Hf O O O O O O Hf O O O O Hf O O Ca O O Ca O O Ca O Ca Ca Ca O O In In O O", "tags": "01111011100000101111101111100001011011100010001001100011011011101101010121122121111122211211222211222111122221212111122222112112111111221122222211111111111111111", "positions_angstrom": [[4.499, 5.243, 8.257], [2.029, 2.698, 9.908], [6.186, 4.553, 12.057], [3.44, 8.608, 12.356], [8.989, 2.884, 15.969], [5.368, 9.921, 8.087], [7.434, 4.838, 13.081], [10.462, 0.946, 11.837], [9.794, 5.757, 10.961], [0.792, 3.009, 8.908], [7.914, 2.068, 6.633], [8.447, 5.785, 8.766], [2.76, 0.124, 5.893], [0.438, 2.083, 6.123], [9.248, 6.754, 9.798], [2.792, 8.955, 5.479], [1.463, 4.894, 11.331], [10.479, 7.483, 9.099], [0.002, 4.966, 12.304], [8.126, 7.794, 10.336], [0.281, 9.441, 13.439], [0.823, 3.657, 5.738], [4.285, 8.497, 11.021], [5.906, 0.987, 10.093], [8.367, 9.636, 12.159], [8.176, 1.575, 11.096], [2.51, 3.665, 11.117], [3.788, 9.513, 8.28], [1.086, 4.467, 8.189], [6.609, 2.054, 5.628], [2.963, 7.455, 6.31], [3.984, 7.025, 10.222], [4.731, 3.863, 6.003], [6.37, 3.304, 11.094], [4.693, 5.584, 9.893], [4.02, 1.155, 5.474], [4.697, 4.454, 14.717], [0.987, 4.509, 13.692], [5.876, 8.766, 11.222], [8.201, 5.135, 7.31], [9.337, 1.757, 5.88], [6.716, 5.608, 6.741], [9.743, 3.492, 12.246], [8.079, 3.522, 7.337], [2.84, 0.066, 7.512], [6.01, 0.874, 8.503], [5.987, 5.691, 10.871], [5.057, 2.26, 6.161], [9.622, 5.495, 6.539], [9.601, 2.238, 11.247], [6.589, 1.717, 11.395], [3.342, 8.028, 7.787], [1.396, 0.926, 5.433], [5.08, 5.308, 6.728], [1.972, 3.295, 13.952], [8.18, 6.212, 13.6], [7.493, 1.018, 7.824], [2.576, 2.765, 12.474], [4.962, 4.301, 13.095], [1.676, 6.366, 6.327], [3.806, 4.405, 10.542], [7.428, 8.433, 11.624], [9.976, 2.835, 9.779], [4.261, 6.503, 5.93], [3.579, 9.496, 9.9], [9.78, 6.122, 13.327], [0.707, 5.04, 6.677], [9.606, 10.405, 12.9], [0.707, 1.94, 7.705], [5.654, 3.613, 15.713], [5.08, 1.998, 7.774], [6.17, 1.367, 12.861], [8.994, 4.735, 22.028], [7.364, 7.692, 17.845], [5.354, 10.268, 19.923], [3.743, 2.148, 23.134], [7.243, 2.149, 23.136], [1.897, 10.28, 19.709], [5.492, 6.097, 23.509], [3.129, 1.128, 16.076], [3.892, 10.368, 17.663], [4.006, 5.12, 17.811], [8.915, 7.467, 19.773], [8.892, 8.974, 18.298], [0.239, 8.871, 21.752], [8.995, 3.292, 23.558], [3.742, 8.87, 21.749], [10.437, 5.08, 17.796], [3.793, 2.43, 17.556], [3.746, 6.149, 21.55], [5.329, 8.333, 16.351], [3.199, 3.771, 14.933], [7.237, 8.869, 21.751], [8.987, 9.983, 22.035], [7.24, 6.15, 21.55], [8.988, 0.849, 23.508], [1.975, 5.43, 19.791], [0.046, 6.239, 19.412], [5.49, 9.987, 22.038], [7.247, 3.62, 21.742], [1.992, 3.29, 23.552], [1.987, 8.986, 17.666], [5.393, 2.283, 19.578], [5.478, 3.665, 18.014], [8.914, 4.934, 19.875], [0.243, 6.151, 21.549], [5.495, 4.737, 22.027], [5.491, 0.852, 23.515], [0.239, 7.394, 23.138], [1.518, 0.333, 16.844], [3.741, 7.395, 23.138], [5.606, 7.454, 19.623], [8.986, 8.538, 23.563], [5.562, 4.908, 19.874], [9.005, 3.551, 17.856], [3.439, 7.959, 18.558], [7.283, 6.277, 19.433], [0.241, 2.147, 23.132], [1.99, 6.095, 23.505], [3.745, 3.619, 21.74], [1.991, 0.848, 23.505], [0.238, 0.9, 21.549], [1.512, 1.948, 14.748], [7.208, 1.214, 19.422], [7.237, 7.394, 23.139], [7.098, 5.085, 17.71], [0.393, 1.303, 19.498], [1.99, 9.982, 22.033], [5.475, 8.958, 18.229], [3.901, 6.24, 19.438], [2.077, 2.378, 19.692], [9.181, 10.27, 19.817], [9.002, 2.269, 19.546], [0.396, 7.976, 18.369], [3.748, 0.9, 21.551], [1.99, 8.538, 23.561], [3.7, 1.138, 19.387], [7.171, 10.21, 18.094], [7.238, 0.9, 21.552], [0.243, 3.62, 21.738], [5.488, 8.541, 23.567], [1.994, 4.734, 22.027], [8.991, 6.097, 23.507], [5.493, 3.294, 23.553], [3.873, 8.215, 14.676], [4.827, 6.031, 14.992], [3.64, 0.036, 14.609], [7.282, 2.262, 14.621], [9.034, 0.821, 14.103], [7.157, 2.496, 17.836], [1.973, 3.935, 17.929], [9.674, 9.644, 16.592], [10.429, 7.902, 15.11], [2.239, 0.069, 12.825], [1.726, 6.507, 9.613], [1.991, 8.133, 15.928], [7.348, 7.383, 12.856], [10.175, 1.134, 15.887], [6.434, 6.571, 16.247], [0.228, 2.337, 17.745], [8.168, 6.539, 15.166]]}, "structure_after_r2SCAN": {"cell_angstrom": [10.5, 10.5, 29.0], "elements": "O O Si O O O O O O Si Si O Si Si Si O O O Si O O O Si O O O Si Si O O Si O O O Si O Si O O Si O O O O O Si O Si O Si Si O O Si Si Si O O O O O Si O O O O Si Si O O O O Hf O O Hf Hf O O Hf O O O Hf O O O O O O O O O Hf O O O Hf Hf O O Hf O Hf O O Hf O Hf O Hf O O O Hf O Hf Hf O O O O O Hf Hf O Hf Hf Hf Hf O O O O O O Hf O O O O Hf O O Ca O O Ca O O Ca O Ca Ca Ca O O In In O O", "tags": "01111011100000101111101111100001011011100010001001100011011011101101010121122121111122211211222211222111122221212111122222112112111111221122222211111111111111111", "positions_angstrom": [[4.499, 5.243, 8.257], [2.017, 2.652, 9.895], [6.08, 4.593, 12.008], [3.309, 8.642, 12.302], [8.724, 2.962, 15.825], [5.368, 9.921, 8.087], [7.325, 4.917, 12.999], [10.372, 1.073, 11.816], [9.947, 6.053, 10.87], [0.792, 3.009, 8.908], [7.914, 2.068, 6.633], [8.447, 5.785, 8.766], [2.76, 0.124, 5.893], [0.438, 2.083, 6.123], [9.212, 6.896, 9.668], [2.792, 8.955, 5.479], [1.406, 4.892, 11.224], [10.393, 7.608, 8.886], [-0.027, 5.106, 12.218], [8.04, 7.873, 10.205], [0.14, 9.504, 13.304], [0.823, 3.657, 5.738], [4.191, 8.505, 10.996], [5.9, 0.976, 10.09], [8.262, 9.748, 11.984], [8.098, 1.723, 11.108], [2.464, 3.677, 11.069], [3.788, 9.513, 8.28], [1.086, 4.467, 8.189], [6.609, 2.054, 5.628], [2.963, 7.455, 6.31], [3.876, 7.029, 10.217], [4.731, 3.863, 6.003], [6.225, 3.328, 11.06], [4.617, 5.606, 9.871], [4.02, 1.155, 5.474], [4.546, 4.525, 14.629], [0.954, 4.675, 13.586], [5.779, 8.778, 11.153], [8.201, 5.135, 7.31], [9.337, 1.757, 5.88], [6.716, 5.608, 6.741], [9.664, 3.671, 12.137], [8.079, 3.522, 7.337], [2.84, 0.066, 7.512], [6.01, 0.874, 8.503], [5.922, 5.732, 10.821], [5.057, 2.26, 6.161], [9.622, 5.495, 6.539], [9.528, 2.364, 11.216], [6.509, 1.764, 11.392], [3.342, 8.028, 7.787], [1.396, 0.926, 5.433], [5.08, 5.308, 6.728], [1.838, 3.392, 13.874], [8.076, 6.269, 13.514], [7.493, 1.018, 7.824], [2.472, 2.802, 12.439], [4.833, 4.364, 13.021], [1.676, 6.366, 6.327], [3.761, 4.403, 10.504], [7.351, 8.502, 11.508], [9.944, 2.888, 9.735], [4.261, 6.503, 5.93], [3.512, 9.521, 9.88], [9.67, 6.195, 13.235], [0.707, 5.04, 6.677], [9.472, 10.492, 12.8], [0.707, 1.94, 7.705], [5.482, 3.678, 15.623], [5.08, 1.998, 7.774], [6.055, 1.383, 12.838], [8.704, 4.853, 21.878], [7.131, 7.779, 17.702], [5.075, 10.379, 19.769], [3.452, 2.266, 22.984], [6.952, 2.267, 22.986], [1.606, 10.395, 19.539], [5.201, 6.215, 23.359], [2.907, 1.244, 15.961], [3.637, 10.482, 17.521], [3.744, 5.228, 17.663], [8.642, 7.592, 19.656], [8.627, 9.077, 18.176], [-0.052, 8.99, 21.602], [8.705, 3.411, 23.408], [3.452, 8.989, 21.599], [10.147, 5.194, 17.646], [3.535, 2.542, 17.448], [3.456, 6.267, 21.4], [5.134, 8.451, 16.195], [3.068, 3.806, 14.857], [6.946, 8.988, 21.601], [8.697, 10.102, 21.886], [6.95, 6.269, 21.4], [8.698, 0.967, 23.358], [1.693, 5.547, 19.629], [-0.235, 6.344, 19.267], [5.2, 10.105, 21.888], [6.957, 3.739, 21.592], [1.701, 3.408, 23.402], [1.702, 9.116, 17.561], [5.136, 2.4, 19.461], [5.218, 3.776, 17.903], [8.634, 5.05, 19.726], [-0.047, 6.269, 21.399], [5.205, 4.855, 21.877], [5.201, 0.97, 23.365], [-0.051, 7.512, 22.988], [1.282, 0.458, 16.699], [3.451, 7.513, 22.988], [5.337, 7.562, 19.46], [8.696, 8.657, 23.413], [5.286, 5.025, 19.721], [8.713, 3.664, 17.696], [3.169, 8.072, 18.402], [7.019, 6.388, 19.3], [-0.049, 2.266, 22.982], [1.7, 6.213, 23.355], [3.455, 3.737, 21.59], [1.7, 0.966, 23.355], [-0.052, 1.018, 21.399], [1.283, 2.088, 14.657], [6.942, 1.308, 19.277], [6.947, 7.513, 22.99], [6.857, 5.171, 17.572], [0.114, 1.438, 19.364], [1.7, 10.1, 21.883], [5.194, 9.062, 18.084], [3.623, 6.354, 19.285], [1.802, 2.491, 19.56], [8.88, 10.406, 19.671], [8.718, 2.403, 19.393], [0.121, 8.073, 18.231], [3.458, 1.018, 21.401], [1.7, 8.656, 23.411], [3.442, 1.26, 19.26], [6.898, 10.301, 17.947], [6.948, 1.019, 21.402], [-0.047, 3.738, 21.588], [5.198, 8.66, 23.417], [1.704, 4.852, 21.877], [8.701, 6.215, 23.357], [5.203, 3.413, 23.403], [3.623, 8.289, 14.606], [4.631, 6.106, 14.889], [3.44, 0.154, 14.497], [6.962, 2.046, 14.784], [8.852, 0.844, 14.018], [6.87, 2.556, 17.666], [1.7, 4.052, 17.787], [9.441, 9.768, 16.491], [10.189, 8.039, 15.025], [2.1, 0.146, 12.704], [1.567, 6.65, 9.69], [1.736, 8.253, 15.823], [7.324, 7.473, 12.748], [9.979, 1.261, 15.778], [6.253, 6.688, 16.102], [-0.036, 2.465, 17.612], [8.025, 6.625, 15.072]]}, "run_times": ["melt and quench of 2 cells with the learned potential PET-MAD, 64 runs (161 atoms): 2,178 to 7,550 s each on 4 vCPUs (AMD EPYC, Intel Xeon).", "r²SCAN relaxation, 127 runs (161 atoms): 115 to 838 s each on 16 vCPUs (AMD EPYC, Intel Xeon).", "HSE06 single point, 4 runs (161 atoms): 594 to 730 s each on 16 vCPUs (AMD EPYC)."]}